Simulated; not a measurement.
{"formula": "Ca4GeP4", "space_group": "P4_2/nmc", "property": "point defect", "of": {"defect": "Li on Ca's site"}, "method": {"name": "DD-RSH-CAM supercell at one k-point, with the atoms held where r²SCAN left them after a search in PBEsol, and corrected for its size", "program": "VASP 6.6.1, with our DFT code for the band gap and the permittivities, and pydefect 0.10.1 for the correction", "known_error": "Four deep acceptors' levels were 0.4 to 1.2 eV deeper than measured."}, "caution": "Some of these results are doubtful; see the notes after them.", "structure": {"origin_choice": 2, "cell": {"a": 8.295, "c": 6.191}, "sites": [["Ca", "8g", 0.25, 0.0184, 0.5696], ["Ge", "2a", 0.75, 0.25, 0.75], ["P", "8g", 0.25, 0.517, 0.0369]], "relaxed_in": "r²SCAN", "starting_structure": "a calculated one from the Alexandria database"}, "values": {"stable_charges": null, "transition_levels": null}, "ground_state": {"method": "r²SCAN", "program": "our DFT code", "energy_above_hull_meV_per_atom": 26, "magnetic_order": "none"}, "notes_on_the_results": {"notes": ["Those differ slightly, which adds to the error of any difference between the runs, and can by itself fail a check.", "Charges from +1 to −1 were calculated, in a supercell of 54 atoms whose images lie 10.4 Å apart. There, at one mean-value k-point, away from Γ, VASP relaxed ten defect structures with PBEsol, and then, with r²SCAN, the best at each charge that the defect held. A relaxation stops, often at its first step in the second functional, once it is predicted to gain under 4 meV more in the first or 8 meV in the second, and that gain is counted. One that runs out of steps may have up to 50 meV left. The size correction (after Kumagai and Oba) uses a static permittivity of 15.6 to 17.4 by axis, from our DFT code's perturbation theory with r²SCAN. That functional gives this crystal a direct gap of only 0.42 eV, so the permittivity is a rough one, from a coarse k-mesh that avoids the points of high symmetry.", "VASP then ran DD-RSH-CAM on three of the defect's structures and on the perfect cell, with the atoms held. Those are the states that were stable in r²SCAN or might become so, and the hybrid hasn't tested any other charge. The valence-band top is the perfect cell's highest level, moved by r²SCAN's step from its k-point to the true top, and the gap of 1.0 eV is DD-RSH-CAM's by our DFT code. DD-RSH-CAM's share of exact exchange falls from 100% at short range to 12% at long range, which is the inverse of the crystal's electronic permittivity, and is half way between at 0.4 Å.", "Its levels in DD-RSH-CAM aren't settled, since at a charge of 0 a carrier has a wide orbital, which in so small a cell gains up to 0.2 eV too much by exchange with itself.", "Counting from the valence-band top, the study from r²SCAN's energies, in HSE06's gap of 0.8 eV, has (0/−1) at 0.25 eV. That puts (0/−1) 0.56 eV below HSE06's conduction-band bottom. That study's energy at a charge of 0 isn't plain r²SCAN's, whose self-interaction tends to spread a carrier. The trapped hole's energy is taken from its orbital, as calculated in the same structure without that carrier.", "These further numbers aren't settled. By DD-RSH-CAM's own states, at +1, 0 and −1, (0/−1) lies 0.33 eV above the valence-band top. The energy of so spread a hole depends on the cell. At its one k-point, the perfect crystal's highest filled level lies 0.11 eV below the valence-band top, and the hole gains up to 0.20 eV by exchange with itself.", "The remaining notes are on the crystal's structure and ground state.", "The crystal lies 26 meV per atom above another structure of this formula, one built by analogy with a form of Ca₄SiP₄, in space group P-43n.", "In r²SCAN, a gap as narrow as this crystal's is often half the real one, or less."]}, "run_times": {"this_property": ["Our DFT code, r²SCAN DFPT permittivity and Born charges with their ground state (18 atoms, 96 k-points, further k-points of its own for the field's response): 68 s on 16 vCPUs (AMD EPYC).", "Our DFT code, RPA@r²SCAN dielectric matrix at one q-point with its ground state (18 atoms, 2 k-points, 1,777 empty bands, 150 eV screening cutoff): 45 s on 16 vCPUs (AMD EPYC).", "Our DFT code, DD-RSH-CAM single point (18 atoms, 54 k-points): 2.4 min on 16 vCPUs (AMD EPYC).", "Our DFT code, DD-RSH-CAM's screened stand-in single point with band energies (18 atoms, 54 k-points, bands at 2 k-points): 4.1 min on 16 vCPUs (Intel Xeon).", "Our DFT code, r²SCAN single point (18 atoms, 24 k-points): 12 s on 4 vCPUs (AMD EPYC).", "Our DFT code, HSE06 single point with band energies (18 atoms, 54 k-points, bands at 2 k-points): 2.9 min on 16 vCPUs (AMD EPYC).", "Our DFT code, r²SCAN single point with band energies (18 atoms, 54 k-points, bands at 4 k-points): 13 s on 4 vCPUs (AMD EPYC).", "Our DFT code, r²SCAN DFPT permittivity and Born charges with their ground state (18 atoms, 36 k-points): 2.4 min on 16 vCPUs (AMD EPYC).", "Our DFT code, r²SCAN DFPT Γ-point phonons with their ground state (18 atoms, 36 k-points): 11 min on 16 vCPUs (AMD EPYC).", "pydefect, finite-size charge corrections, 15 runs: 2 to 3 s each on 4 vCPUs, summing to 31 s.", "Its runs, timed or not, include those on the perfect crystal, and the semilocal search for the defect's structures."]}}